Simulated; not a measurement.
{"formula": "C11H8Fe2O7S2", "space_group": "P-1", "property": "orbital make-up of the electronic states", "method": {"name": "r²SCAN+rVV10, with Löwdin's projections of the states", "program": "our DFT code", "known_error": "In our tests on 61 crystals, our DFT code and VASP agreed within 0.05 eV on a centre and 1 point on a share nine times in ten, but another choice of orbitals often changes a share by 10 to 60% of itself, and typically moves a centre by 0.1 eV, or by 0.3 for an early metal's d and 0.7 for a metal's p."}, "notes": ["Our DFT code projects the states on free atoms' orbitals, made orthogonal by Löwdin's method, and our own script averages over energy, so counts and shares are approximate.", "A shell's centre is the mean energy of the middle 80% of its filled states, over all its element's atoms, and its marks are the means around their 10% and 90% points. Its count includes its share of the bonds, so a formally empty shell has one too.", "What a shell has below the lowest energy that is counted, as in the 2s bands of N, O and F, is left out, so its count can be short.", "Energies are from the valence-band top, and states are counted down to −12 eV. A shell may have gaps between its marks, so its centre is a mean and needn't be a level. Weight in a distant band can pull a mark far out, and the centre too.", "The shares of the highest filled and the lowest empty state are means over any states that are degenerate with them. Those within 0.3 eV can differ, since a flatter band nearby can outweigh that state.", "The rest of the states lies in shells that aren't named, such as most elements' outer s, or in no orbital, as between the atoms. Most metals' empty p shells aren't projected on, so their neighbours' counts and shares take in part of that weight.", "The remaining notes are on the crystal's structure and ground state.", "In a crystal of molecules, the gap in r²SCAN+rVV10 was typically 35 to 45% narrower than by G₀W₀ in our tests."], "values": {"filled_shells": {"Fe 3d": {"electrons_per_atom": 6.9, "centre_eV": -1.69, "lower_mark_eV": -5.7, "upper_mark_eV": -0.2}, "H 1s": {"electrons_per_atom": 0.7, "centre_eV": -5.21, "lower_mark_eV": -9.5, "upper_mark_eV": -1.2}, "C 2p": {"electrons_per_atom": 2.5, "centre_eV": -5.35, "lower_mark_eV": -7.9, "upper_mark_eV": -1.9}, "O 2p": {"electrons_per_atom": 4.4, "centre_eV": -5.73, "lower_mark_eV": -8.6, "upper_mark_eV": -1.6}, "S 3p": {"electrons_per_atom": 4.2, "centre_eV": -2.54, "lower_mark_eV": -6.2, "upper_mark_eV": -0.3}}, "shares_within_0.3_eV_of_the_valence_band_top_percent": {"Fe 3d": 32, "O 2p": 22, "S 3p": 17, "C 2p": 14, "H 1s": 6, "the rest": 9}, "shares_within_0.3_eV_of_the_conduction_band_bottom_percent": {"Fe 3d": 49, "S 3p": 14, "C 2p": 13, "O 2p": 7, "H 1s": 1, "the rest": 16}, "shares_of_the_highest_filled_state_percent": {"Fe 3d": 45, "O 2p": 18, "C 2p": 17, "S 3p": 4, "H 1s": 3, "the rest": 14}, "shares_of_the_lowest_empty_state_percent": {"Fe 3d": 49, "S 3p": 14, "C 2p": 13, "O 2p": 7, "H 1s": 1, "the rest": 16}}, "structure": {"cell": {"a": 8.578, "b": 9.172, "c": 10.065, "alpha": 99.62, "beta": 93.9, "gamma": 111.62}, "sites": [["Fe", "2i", 0.0854, 0.4487, 0.2337], ["Fe", "2i", 0.2881, 0.3142, 0.205], ["H", "2i", 0.2779, 0.8673, 0.2262], ["H", "2i", 0.2929, 0.8536, 0.4016], ["H", "2i", 0.2835, 0.0235, 0.5901], ["H", "2i", 0.3118, 0.0134, 0.7654], ["H", "2i", 0.3965, 0.3424, 0.6072], ["H", "2i", 0.4255, 0.3371, 0.8667], ["H", "2i", 0.4528, 0.7649, 0.074], ["H", "2i", 0.5018, 0.7603, 0.4978], ["C", "2i", 0.0099, 0.6054, 0.249], ["C", "2i", 0.034, 0.6465, 0.6475], ["C", "2i", 0.0643, 0.686, 0.9028], ["C", "2i", 0.1999, 0.1672, 0.3022], ["C", "2i", 0.2054, 0.176, 0.048], ["C", "2i", 0.3625, 0.8753, 0.3154], ["C", "2i", 0.3769, 0.0482, 0.679], ["C", "2i", 0.463, 0.6919, 0.1471], ["C", "2i", 0.4795, 0.7829, 0.2903], ["C", "2i", 0.492, 0.6885, 0.397], ["C", "2i", 0.4995, 0.3302, 0.2165], ["O", "2i", 0.0524, 0.303, 0.7432], ["O", "2i", 0.1076, 0.7082, 0.5682], ["O", "2i", 0.1389, 0.0752, 0.3668], ["O", "2i", 0.1627, 0.7796, 0.9888], ["O", "2i", 0.1526, 0.0917, 0.9434], ["O", "2i", 0.3618, 0.6569, 0.7755], ["O", "2i", 0.5051, 0.0286, 0.3477], ["S", "2i", 0.2807, 0.5025, 0.0888], ["S", "2i", 0.3121, 0.5015, 0.3909]], "relaxed_in": "r²SCAN+rVV10", "starting_structure": "a measured one from the Crystallography Open Database"}, "ground_state": {"method": "r²SCAN+rVV10", "program": "our DFT code", "energy_above_hull_meV_per_atom": 309, "magnetic_order": "none"}, "notes_on_the_results": {"notes": ["The remaining notes are on the crystal's structure and ground state.", "Its volume ends 6% smaller than in the measured structure from which it began. The calculation leaves out thermal and zero-point expansion."]}, "run_times": {"this_property": ["Our DFT code, r²SCAN+rVV10 single point with density of states (60 atoms, 36 k-points, 294-point k-mesh for the density of states): 3.7 min on 16 vCPUs (Intel Xeon)."]}}